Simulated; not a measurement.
{"series": "The ions of NiBr₂₋ₙ(NH2)ₙ, in the gas", "what_changes": "the number of Br ligands that NH2 replaces, n", "about": "These values are gathered from the members' own records, and the series may have further members that aren't given here. A pair of members is compared in the methods that have both. The methods disagree on it if two put it in opposite orders, each by more than any stated margin, and it's otherwise too close to tell if one is within that margin. Signs are counted likewise. A percentage is null where the mean size is within the margin. Agreement between methods doesn't show that they're right.", "quantities": [{"quantity": "the vertical ionisation energy, in eV", "methods_and_checks": ["Single points in PySCF, in a triple-zeta basis with diffuse functions (quadruple zeta for CCSD(T)), on ωB97X-D3(BJ) structures, with a shared spin–orbit shift and, unless the value is vertical, zero-point energy. A member may never have been made. The check that follows covers only the members that are marked as within it. On 24 measured vertical ionisation energies of transition metals' compounds (d⁰ and d¹⁰ halides and oxides, metallocenes and two carbonyls), ωB97M-V is off by a mean of 0.22 eV (2.3%), which passes the limit of 5% that was set beforehand, as do its trends."], "members": [{"member": "NiBr2", "ωB97M-V": 10.72, "PBE0-D3(BJ)": 10.36, "r²SCAN-D4": 10.13, "B2GP-PLYP-D3(BJ)": 10.65, "CCSD(T)": 10.73}, {"member": "NiBr(NH2)", "note": "In ωB97M-V, NiBr(NH2)⁺ at the neutral's structure is a mixture of spins (⟨S²⟩ is 1.56, against 0.75 for a pure doublet), and no energy is corrected for that. The run of NiBr(NH2)⁺ at the neutral's structure with spin–orbit coupling didn't converge in its own spin, so its values lack that shift.", "ωB97M-V": 9.64, "PBE0-D3(BJ)": 9.48, "r²SCAN-D4": 9.33, "B2GP-PLYP-D3(BJ)": 9.68, "CCSD(T)": 9.67}, {"member": "Ni(NH2)2", "note": "In ωB97M-V, Ni(NH2)2⁺ at the neutral's structure is a mixture of spins (⟨S²⟩ is 1.53, against 0.75 for a pure doublet), and no energy is corrected for that.", "ωB97M-V": 8.38, "PBE0-D3(BJ)": 8.22, "r²SCAN-D4": 8.05, "B2GP-PLYP-D3(BJ)": 8.63, "CCSD(T)": 8.37}], "agreement": {"margin": 0.05, "all methods": {"on_each_member's_sign": {"agree": 3, "disagree": 0}, "on_each_pair's_order": {"agree": 3, "disagree": 0}}, "PBE0-D3(BJ) against ωB97M-V": {"on_each_member's_sign": {"agree": 3, "disagree": 0}, "on_each_pair's_order": {"agree": 3, "disagree": 0}, "mean_difference": -0.227, "mean_absolute_difference_as_percent_of_the_mean_size": 2.4, "mean_absolute_difference_in_changes_between_members_as_percent_of_their_mean_size": 8.5}, "r²SCAN-D4 against ωB97M-V": {"on_each_member's_sign": {"agree": 3, "disagree": 0}, "on_each_pair's_order": {"agree": 3, "disagree": 0}, "mean_difference": -0.41, "mean_absolute_difference_as_percent_of_the_mean_size": 4.3, "mean_absolute_difference_in_changes_between_members_as_percent_of_their_mean_size": 12.0}, "B2GP-PLYP-D3(BJ) against ωB97M-V": {"on_each_member's_sign": {"agree": 3, "disagree": 0}, "on_each_pair's_order": {"agree": 3, "disagree": 0}, "mean_difference": 0.0733, "mean_absolute_difference_as_percent_of_the_mean_size": 1.3, "mean_absolute_difference_in_changes_between_members_as_percent_of_their_mean_size": 13.7}, "CCSD(T) against ωB97M-V": {"on_each_member's_sign": {"agree": 3, "disagree": 0}, "on_each_pair's_order": {"agree": 3, "disagree": 0}, "mean_difference": 0.01, "mean_absolute_difference_as_percent_of_the_mean_size": 0.2, "mean_absolute_difference_in_changes_between_members_as_percent_of_their_mean_size": 1.7}}}, {"quantity": "the adiabatic ionisation energy, in eV", "methods_and_checks": ["Single points in PySCF, in a triple-zeta basis with diffuse functions (quadruple zeta for CCSD(T)), on ωB97X-D3(BJ) structures, with a shared spin–orbit shift and, unless the value is vertical, zero-point energy. A member may never have been made. Each ion has the lowest form that any start reached. Other isomers weren't searched for, and may lie lower. The check that follows covers only the members that are marked as within it. On 23 measured adiabatic ionisation energies of transition metals' compounds (small oxides, carbonyls, Cp compounds and three monofluorides), ωB97M-V is off by a mean of 0.22 eV (2.9%), which passes the limit of 5% that was set beforehand, as do its trends."], "members": [{"member": "NiBr2", "note": "NiBr2⁺ has 1 new Br–Br contact at a bonding distance (2.74 Å). So this value isn't comparable with an intact ion's. The methods disagree on the spin of NiBr2⁺: the quartet is lower in r²SCAN-D4, by up to 0.31 eV. The relaxed NiBr2⁺ is taken as the doublet in every method. In r²SCAN-D4 the adiabatic ionisation energy is above the vertical one, by up to 0.42 eV in electronic energy, which a method's own lowest structures and states couldn't give. These are single points on ωB97X-D3(BJ)'s, so at least one of the two values is poor there. Its own record has more doubts.", "ωB97M-V": 10.57, "PBE0-D3(BJ)": 10.46, "r²SCAN-D4": 10.58, "B2GP-PLYP-D3(BJ)": 10.65, "CCSD(T)": 10.74}, {"member": "NiBr(NH2)", "note": "The methods disagree on the spin of NiBr(NH2)⁺: the quartet is lower in PBE0-D3(BJ), by up to 0.03 eV. The relaxed NiBr(NH2)⁺ is taken as the doublet in every method. In ωB97M-V, NiBr(NH2)⁺ is a mixture of spins (⟨S²⟩ is 1.67, against 0.75 for a pure doublet), and no energy is corrected for that. Its own record has more doubts.", "ωB97M-V": 9.39, "PBE0-D3(BJ)": 9.28, "r²SCAN-D4": 9.14, "B2GP-PLYP-D3(BJ)": 9.4, "CCSD(T)": 9.46}, {"member": "Ni(NH2)2", "note": "The methods disagree on the spin of Ni(NH2)2⁺: the quartet is lower in B2GP-PLYP-D3(BJ), by up to 0.61 eV. The relaxed Ni(NH2)2⁺ is taken as the doublet in every method. In ωB97M-V, Ni(NH2)2⁺ is a mixture of spins (⟨S²⟩ is 1.59, against 0.75 for a pure doublet), and no energy is corrected for that.", "ωB97M-V": 8.35, "PBE0-D3(BJ)": 8.2, "r²SCAN-D4": 8.07, "B2GP-PLYP-D3(BJ)": 8.53, "CCSD(T)": 8.37}], "agreement": {"margin": 0.05, "all methods": {"on_each_member's_sign": {"agree": 3, "disagree": 0}, "on_each_pair's_order": {"agree": 3, "disagree": 0}}, "PBE0-D3(BJ) against ωB97M-V": {"on_each_member's_sign": {"agree": 3, "disagree": 0}, "on_each_pair's_order": {"agree": 3, "disagree": 0}, "mean_difference": -0.123, "mean_absolute_difference_as_percent_of_the_mean_size": 1.3, "mean_absolute_difference_in_changes_between_members_as_percent_of_their_mean_size": 1.8}, "r²SCAN-D4 against ωB97M-V": {"on_each_member's_sign": {"agree": 3, "disagree": 0}, "on_each_pair's_order": {"agree": 3, "disagree": 0}, "mean_difference": -0.173, "mean_absolute_difference_as_percent_of_the_mean_size": 1.9, "mean_absolute_difference_in_changes_between_members_as_percent_of_their_mean_size": 13.1}, "B2GP-PLYP-D3(BJ) against ωB97M-V": {"on_each_member's_sign": {"agree": 3, "disagree": 0}, "on_each_pair's_order": {"agree": 3, "disagree": 0}, "mean_difference": 0.09, "mean_absolute_difference_as_percent_of_the_mean_size": 1.0, "mean_absolute_difference_in_changes_between_members_as_percent_of_their_mean_size": 7.7}, "CCSD(T) against ωB97M-V": {"on_each_member's_sign": {"agree": 3, "disagree": 0}, "on_each_pair's_order": {"agree": 3, "disagree": 0}, "mean_difference": 0.0867, "mean_absolute_difference_as_percent_of_the_mean_size": 0.9, "mean_absolute_difference_in_changes_between_members_as_percent_of_their_mean_size": 6.8}}}, {"quantity": "the adiabatic electron affinity, in eV", "methods_and_checks": ["Single points in PySCF, in a triple-zeta basis with diffuse functions (quadruple zeta for CCSD(T)), on ωB97X-D3(BJ) structures, with a shared spin–orbit shift and, unless the value is vertical, zero-point energy. A member may never have been made. Each ion has the lowest form that any start reached. Other isomers weren't searched for, and may lie lower. The check that follows covers only the members that are marked as within it. On 36 measured adiabatic electron affinities of transition metals' compounds (mostly oxides and carbonyls, with only two halides), ωB97M-V is off by a mean of 0.20 eV (9.8%), which passes the limit of 12% that was set beforehand, as do its trends."], "members": [{"member": "NiBr2", "ωB97M-V": 3.14, "PBE0-D3(BJ)": 2.94, "r²SCAN-D4": 2.69, "B2GP-PLYP-D3(BJ)": 3.59, "CCSD(T)": 3.17}, {"member": "NiBr(NH2)", "ωB97M-V": 2.1, "PBE0-D3(BJ)": 1.96, "r²SCAN-D4": 1.89, "B2GP-PLYP-D3(BJ)": 2.65, "CCSD(T)": 2.28}, {"member": "Ni(NH2)2", "note": "In the reference determinant of B2GP-PLYP-D3(BJ), Ni(NH2)2⁻ is a mixture of spins (⟨S²⟩ is 1.30, against 0.75 for a pure doublet), which makes B2GP-PLYP-D3(BJ) less sure. Ni(NH2)2⁻ keeps 2 imaginary modes, of up to 131i cm⁻¹, which pushing the atoms that way didn't remove.", "ωB97M-V": 1.23, "PBE0-D3(BJ)": 1.1, "r²SCAN-D4": 1.12, "B2GP-PLYP-D3(BJ)": 1.05, "CCSD(T)": 1.45}], "agreement": {"margin": 0.05, "all methods": {"on_each_member's_sign": {"agree": 3, "disagree": 0}, "on_each_pair's_order": {"agree": 3, "disagree": 0}}, "PBE0-D3(BJ) against ωB97M-V": {"on_each_member's_sign": {"agree": 3, "disagree": 0}, "on_each_pair's_order": {"agree": 3, "disagree": 0}, "mean_difference": -0.157, "mean_absolute_difference_as_percent_of_the_mean_size": 7.3, "mean_absolute_difference_in_changes_between_members_as_percent_of_their_mean_size": 3.7}, "r²SCAN-D4 against ωB97M-V": {"on_each_member's_sign": {"agree": 3, "disagree": 0}, "on_each_pair's_order": {"agree": 3, "disagree": 0}, "mean_difference": -0.257, "mean_absolute_difference_as_percent_of_the_mean_size": 11.9, "mean_absolute_difference_in_changes_between_members_as_percent_of_their_mean_size": 17.8}, "B2GP-PLYP-D3(BJ) against ωB97M-V": {"on_each_member's_sign": {"agree": 3, "disagree": 0}, "on_each_pair's_order": {"agree": 3, "disagree": 0}, "mean_difference": 0.273, "mean_absolute_difference_as_percent_of_the_mean_size": 18.2, "mean_absolute_difference_in_changes_between_members_as_percent_of_their_mean_size": 38.2}, "CCSD(T) against ωB97M-V": {"on_each_member's_sign": {"agree": 3, "disagree": 0}, "on_each_pair's_order": {"agree": 3, "disagree": 0}, "mean_difference": 0.143, "mean_absolute_difference_as_percent_of_the_mean_size": 6.6, "mean_absolute_difference_in_changes_between_members_as_percent_of_their_mean_size": 9.9}}}, {"quantity": "the peak of the total cross section for ionisation by electrons, in Å²", "methods_and_checks": ["The binary-encounter-Bethe (BEB) model, on PySCF's Hartree–Fock orbitals with its threshold moved to DFT's ionisation energy, or on G₀W₀'s levels from ωB97X-D3(BJ). Both have core potentials beyond Ne. On 1 measured peak cross section of a transition metal's compound, BEB on Hartree–Fock's levels is off by 0.30 Å² (2.0%), but that is too few to judge."], "members": [{"member": "NiBr2", "BEB on Hartree–Fock's levels": 10.5, "BEB on G₀W₀'s levels": 11.2}, {"member": "NiBr(NH2)", "BEB on Hartree–Fock's levels": 9.3, "BEB on G₀W₀'s levels": 10.2}, {"member": "Ni(NH2)2", "BEB on Hartree–Fock's levels": 8.19, "BEB on G₀W₀'s levels": 9.78}], "agreement": {"BEB on G₀W₀'s levels against BEB on Hartree–Fock's levels": {"on_each_member's_sign": {"agree": 3, "disagree": 0}, "on_each_pair's_order": {"agree": 3, "disagree": 0}, "mean_difference": 1.06, "mean_absolute_difference_as_percent_of_the_mean_size": 11.4, "mean_absolute_difference_in_changes_between_members_as_percent_of_their_mean_size": 38.5}}}, {"quantity": "the mean static electronic polarisability, in Å³", "methods_and_checks": ["ωB97M-V without its VV10 term, in PySCF, with all electrons in x2c-TZVPPall and diffuse functions. The polarisability is the electronic part alone, from the dipole in small static fields. The check that follows covers only the members that are marked as within it. On 16 measured polarisabilities (of hydrides, halides, three metallocenes and OsO4), ωB97M-V is off by a mean of 0.31 Å³ (3.6%), which passes the limit of 6% that was set beforehand, as do its trends."], "members": [{"member": "NiBr2", "ωB97M-V": 10.9}, {"member": "NiBr(NH2)", "ωB97M-V": 9.62}, {"member": "Ni(NH2)2", "ωB97M-V": 7.8}]}]}